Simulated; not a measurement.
{"formula": "SrLaAl3O7", "space_group": "Cmm2", "property": "Seebeck coefficient against doping and temperature", "of": {"carriers": "electrons"}, "method": {"name": "Boltzmann equation at a constant relaxation time, on HSE06's bands with spin–orbit coupling, as our own script fitted them to its levels and r²SCAN's", "program": "The DFT code and BoltzTraP2 26.3.1", "known_error": "In our only tests with gaps over 1 eV in r²SCAN, on three oxides and TiCoSb, whose gaps reach 2.2 eV, it fell short of all 14 measured coefficients, typically by a third."}, "notes": ["BoltzTraP2 interpolated the bands from 108 k-points that symmetry leaves distinct, and misses further points near the edges by about 2 meV.", "Each mass is that of one parabolic band with as many electrons and the same conductivity or Seebeck coefficient.", "The values without an axis are for grains of all orientations side by side.", "While one sign of carrier conducts, the coefficient depends on how the relaxation time changes with energy, and not on its length. The second set of values has scattering in proportion to the density of states, which in doped crystals missed measurements by more, nearly always falling short, and sometimes had the wrong sign.", "Doping only moves the Fermi level in the static crystal's bands, which is crude at 10²¹ per cm³. Phonon drag and polarons are left out, and whether the crystal can be so doped or so heated isn't calculated.", "The remaining notes are on the crystal's structure and ground state.", "The gap in r²SCAN is typically 20 to 30% too narrow, by our tests."], "caution": "Some of these results are doubtful; see the notes after them.", "structure": {"cell": {"a": 11.126, "b": 11.202, "c": 5.23}, "sites": [["Sr", "4d", 0.161, 0, 0], ["La", "4e", 0, 0.3363, 0.0176], ["Al", "4c", 0.25, 0.25, 0.5092], ["Al", "4d", 0.357, 0, 0.547], ["Al", "4e", 0, 0.1431, 0.4715], ["O", "2a", 0, 0, 0.3463], ["O", "2b", 0, 0.5, 0.6904], ["O", "4d", 0.3664, 0, 0.215], ["O", "4e", 0, 0.1496, 0.8021], ["O", "8f", 0.1238, 0.2134, 0.3189], ["O", "8f", 0.2082, 0.3742, 0.6951]], "relaxed_in": "r²SCAN", "starting_structure": "a calculated one from the Materials Project"}, "values": {"net_doping_per_cm3": [1e+18, 1e+19, 1e+20, 1e+21], "seebeck_coefficient_microvolt_per_K": {"300 K": [-387, -198, -72, null], "600 K": [-488, -294, -127, null], "900 K": [-546, -350, -168, null]}, "seebeck_coefficient_with_scattering_by_density_of_states_microvolt_per_K": {"300 K": [-335, -149, -50, null], "600 K": [-431, -239, -92, null], "900 K": [-492, -297, -128, null]}, "seebeck_coefficient_by_axis_microvolt_per_K": {"a": {"300 K": [-389, -200, -72, null], "600 K": [-489, -295, -125, null], "900 K": [-543, -347, -162, null]}, "b": {"300 K": [-384, -194, -75, null], "600 K": [-486, -292, -124, null], "900 K": [-542, -346, -163, null]}, "c": {"300 K": [-389, -201, -68, null], "600 K": [-489, -295, -131, null], "900 K": [-553, -357, -179, null]}}, "conductivity_over_relaxation_time_1e18_per_ohm_m_s": {"300 K": [0.062, 0.6, 5.4, null], "600 K": [0.057, 0.56, 5.4, null], "900 K": [0.055, 0.55, 5.4, null]}, "conductivity_over_relaxation_time_by_axis_1e18_per_ohm_m_s": {"a": {"300 K": [0.063, 0.62, 5.7, null], "600 K": [0.059, 0.59, 5.7, null], "900 K": [0.058, 0.57, 5.6, null]}, "b": {"300 K": [0.063, 0.61, 5.5, null], "600 K": [0.057, 0.56, 5.4, null], "900 K": [0.055, 0.55, 5.3, null]}, "c": {"300 K": [0.058, 0.57, 5.0, null], "600 K": [0.054, 0.54, 5.2, null], "900 K": [0.054, 0.54, 5.4, null]}}, "fermi_level_above_the_conduction_band_bottom_eV": {"300 K": [-0.05, 0.02, 0.15, null], "600 K": [-0.16, -0.04, 0.14, null], "900 K": [-0.29, -0.11, 0.12, null]}, "conductivity_mass_in_electron_masses": {"300 K": [0.46, 0.47, 0.52, null], "600 K": [0.49, 0.5, 0.52, null], "900 K": [0.51, 0.51, 0.52, null]}, "seebeck_mass_in_electron_masses": {"300 K": [0.44, 0.44, 0.53, null], "600 K": [0.48, 0.48, 0.52, null], "900 K": [0.5, 0.5, 0.52, null]}, "highest_power_factor_over_relaxation_time_1e10_W_per_m_K2_s": {"300 K": 2.8, "600 K": 8.7, "900 K": 16}, "doping_at_that_power_factor_per_cm3": {"300 K": 7e+19, "600 K": 1e+20, "900 K": 2e+20}, "seebeck_coefficient_at_that_power_factor_microvolt_per_K": {"300 K": -84, "600 K": -120, "900 K": -134}, "with_a_coefficient_of_at_least_100_microvolt_per_K": {"highest_power_factor_over_relaxation_time_1e10_W_per_m_K2_s": {"300 K": 2.8}, "doping_at_that_power_factor_per_cm3": {"300 K": 5e+19}, "seebeck_coefficient_at_that_power_factor_microvolt_per_K": {"300 K": -101}}, "gap_of_these_bands_eV": 6.08}, "ground_state": {"method": "r²SCAN", "program": "dft", "energy_above_hull_meV_per_atom": 2, "magnetic_order": "none"}, "notes_on_the_results": {"notes": ["The bands are r²SCAN's, corrected by a fit to HSE06's own levels at 50 k-points. Near the edges the fit misses a point that is left out of it by about 11 meV, on average.", "The bands have a gap of 6.08 eV, against a gap of 5.09 eV in r²SCAN with spin–orbit coupling. HSE06 places f bands only roughly, so these results would be unreliable if the narrow f bands of La lay near a band edge, which this calculation doesn't tell.", "Within 0.3 eV of their bottom, the conduction bands have minima at Γ (one valley).", "A null Seebeck coefficient at one doping is where the Fermi level would lie over 0.5 eV beyond the gap, which wasn't calculated.", "The highest power factor is sought among the dopings of 10¹⁷ to 10²¹ per cm³ that give the coefficient the carriers' own sign, and leave the Fermi level within 0.5 eV of the gap. At 300 K its coefficient is under 100 μV/K in size, so the carriers' own conduction of heat would leave a poor thermoelectric."]}, "run_times": {"this_property": ["r²SCAN+SOC single point with band energies, 6 runs (24 atoms, 24 k-points): from 29 s (bands at 4 k-points) to 2.4 min (bands at 71 k-points) on 16 vCPUs (Intel Xeon), summing to 6.5 min.", "Gaussian-process model of a hybrid's correction to the bands, 4 runs: 1 to 2 s each on 4 vCPUs (AMD EPYC), summing to 6 s.", "HSE06+SOC single point with band energies, 4 runs (24 atoms, 16 k-points, light settings): from 3.4 min (bands at 9 k-points) to 4.9 min (bands at 12 k-points) on 32 vCPUs (Intel Xeon), summing to 17 min.", "BoltzTraP2, band interpolation and Boltzmann transport (24 atoms, 40 bands, 108 irreducible k-points): 5 s on 4 vCPUs (AMD EPYC).", "BoltzTraP2, band interpolation and search for valleys (24 atoms, 40 bands, 108 irreducible k-points): 2 s on 4 vCPUs (AMD EPYC).", "Together these used 11 vCPU-hours."]}}